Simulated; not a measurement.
{"formula": "CaPt2Ga4", "space_group": "Pnma", "property": "Bader charges", "method": {"name": "r²SCAN, with Bader's analysis of the density", "program": "our DFT code", "known_error": "In our tests on over 100 crystals, our DFT code's and VASP's mean charges of an element differed by 0.01 e in the median, and by about 0.3 e at most, in perchlorates, where our DFT code's match a calculation with all the electrons."}, "notes": ["Sites are numbered by element in the order of the structure's list, and are given only where an element's atoms differ by 0.05 e or more.", "A Bader charge is not an oxidation state: in a salt it's usually smaller, and in an alloy it also counts how the atoms share the space.", "Our own script averages the atoms' charges, and gives any maximum of the density on a bond between two like atoms of a non-metal or metalloid to those atoms.", "Electrons between the atoms, as in an electride, count as an atom's unless the density has a maximum there.", "The values leave out spin–orbit coupling."], "values": {"mean_charges_e": {"Ca": 1.37, "Pt": -1.46, "Ga": 0.39}, "charges_of_unlike_sites_e": {"Ga1": 0.62, "Ga2": 0.25, "Ga3": 0.43, "Ga4": 0.26}, "mean_basin_volumes_Å3": {"Ca": 12.8, "Pt": 24.4, "Ga": 15.2}}, "structure": {"cell": {"a": 17.002, "b": 4.325, "c": 6.666}, "sites": [["Ca", "4c", 0.1417, 0.25, 0.018], ["Pt", "4c", 0.2143, 0.25, 0.5285], ["Pt", "4c", 0.4648, 0.25, 0.7484], ["Ga", "4c", 0.0669, 0.25, 0.4734], ["Ga", "4c", 0.3116, 0.25, 0.2295], ["Ga", "4c", 0.3143, 0.25, 0.8224], ["Ga", "4c", 0.462, 0.25, 0.3512]], "relaxed_in": "r²SCAN", "starting_structure": "a calculated one from the Alexandria database"}, "ground_state": {"method": "r²SCAN", "program": "our DFT code", "energy_above_hull_meV_per_atom": 10, "magnetic_order": "none"}, "run_times": {"this_property": ["Our DFT code, r²SCAN single point with Bader charges (28 atoms, 192 k-points): 59 s on 16 vCPUs (Intel Xeon)."]}}